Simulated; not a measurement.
{"series": "Core levels after a step on hydroxylated monoclinic HfO₂(-111), with 2.3 terminal OH and 2.3 bridging OH per nm²: first HfL₄ binds at O–H and loses L as HL; and in this step H₂O replaces the grafted group's L with OH, releasing HL", "what_changes": "the ligand L", "about": "These values are gathered from the members' own records, and the series may have further members that aren't given here. A pair of members is compared in the methods that have both. The methods disagree on it if two put it in opposite orders, each by more than any stated margin, and it's otherwise too close to tell if one is within that margin. Signs are counted likewise. A percentage is null where the mean size is within the margin. Agreement between methods doesn't show that they're right.", "quantities": [{"quantity": "Hf 4f7/2 binding energy from the clean face's vacuum level, in eV", "methods_and_checks": ["Plane-wave PAW DFT in VASP 6.6.1, as the difference of total energies with and without a core hole, corrected on a surface for the hole's periodic images. Each functional takes the same structure, which r²SCAN+rVV10 in our DFT code relaxed, mostly from a learned potential's proposal. Each element's binding energies are tied to one measured line, so the functionals' agreement on their size shows little, and it's their changes between members that test them. The runs have a frozen core, and on our test molecules r²SCAN's 2p shifts of Al, Si, P and S were on average 6 to 7% larger than all-electron PySCF's, by up to 0.6 eV, and some metals' were off by as large a share or more. A small shift whose initial- and final-state parts nearly cancel can be off by a larger one. A member with unlike atoms of an element gives the sort that its note names. Unless the quantity names an element, that atom can be of another element from one member to the next, as the one that binds comes first. Outside metals each face has its own zero, its vacuum level, so a change of binding energy between faces includes that of their potentials, and spectra wouldn't show it as it stands. Members can differ in their site and coverage, and their own records have the known errors."], "members": [{"member": "Br", "note": "4f7/2 of Hf in Br2HHfO, bonded to O and 2 Br, and to 3 O of the surface; its own record has a doubt; its sort is unchecked against measurements", "r²SCAN": 21.72, "HSE06": 21.73, "PBEsol": 21.32}, {"member": "Cl", "note": "4f7/2 of Hf in Cl2HHfO, bonded to O and 2 Cl, and to 3 O of the surface; its sort is unchecked against measurements", "r²SCAN": 21.86, "HSE06": 21.87, "PBEsol": 21.46}, {"member": "I", "note": "4f7/2 of Hf in HHfI2O, bonded to O and 2 I, and to 3 O of the surface; its sort is unchecked against measurements", "r²SCAN": 21.86, "HSE06": 21.9, "PBEsol": 21.48}, {"member": "NEtMe", "note": "4f7/2 of Hf in C6H17HfN2O, bonded to 2 N and O, and to 2 O of the surface; its sort is unchecked against measurements", "r²SCAN": 20.81, "HSE06": 20.79, "PBEsol": 20.49}, {"member": "NEt₂", "note": "4f7/2 of Hf in C8H21HfN2O, bonded to 2 N and O, and to 2 O of the surface; its sort is unchecked against measurements", "r²SCAN": 20.89, "HSE06": 20.89, "PBEsol": 20.57}, {"member": "NMe₂", "note": "4f7/2 of Hf in C4H13HfN2O, bonded to O and 2 N, and to 2 O of the surface; its sort is unchecked against measurements", "r²SCAN": 20.94, "HSE06": 20.92, "PBEsol": 20.62}, {"member": "OMe", "note": "4f7/2 of Hf in C2H7HfO3, bonded to 3 O, and to 2 O of the surface; its sort is unchecked against measurements", "r²SCAN": 21.48, "HSE06": 21.47, "PBEsol": 21.14}, {"member": "OtBu", "note": "4f7/2 of Hf in C8H19HfO3, bonded to 3 O, and to 2 O of the surface; its sort is unchecked against measurements", "r²SCAN": 21.36, "HSE06": 21.38, "PBEsol": 21.02}], "agreement": {"margin": 0.1, "all methods": {"on_each_member's_sign": {"agree": 8, "disagree": 0}, "on_each_pair's_order": {"agree": 24, "disagree": 0, "too_close_to_tell": 4}}, "HSE06 against r²SCAN": {"on_each_member's_sign": {"agree": 8, "disagree": 0}, "on_each_pair's_order": {"agree": 24, "disagree": 0, "too_close_to_tell": 4}, "mean_difference": 0.00375, "mean_absolute_difference_as_percent_of_the_mean_size": 0.1, "mean_absolute_difference_in_changes_between_members_as_percent_of_their_mean_size": 4.7}, "PBEsol against r²SCAN": {"on_each_member's_sign": {"agree": 8, "disagree": 0}, "on_each_pair's_order": {"agree": 25, "disagree": 0, "too_close_to_tell": 3}, "mean_difference": -0.352, "mean_absolute_difference_as_percent_of_the_mean_size": 1.6, "mean_absolute_difference_in_changes_between_members_as_percent_of_their_mean_size": 7.8}}}, {"quantity": "O 1s binding energy from the clean face's vacuum level, in eV", "methods_and_checks": ["Plane-wave PAW DFT in VASP 6.6.1, as the difference of total energies with and without a core hole, corrected on a surface for the hole's periodic images. Each functional takes the same structure, which r²SCAN+rVV10 in our DFT code relaxed, mostly from a learned potential's proposal. Each element's binding energies are tied to one measured line, so the functionals' agreement on their size shows little, and it's their changes between members that test them. The runs have a frozen core, and on our test molecules r²SCAN's 2p shifts of Al, Si, P and S were on average 6 to 7% larger than all-electron PySCF's, by up to 0.6 eV, and some metals' were off by as large a share or more. A small shift whose initial- and final-state parts nearly cancel can be off by a larger one. A member with unlike atoms of an element gives the sort that its note names. Unless the quantity names an element, that atom can be of another element from one member to the next, as the one that binds comes first. Outside metals each face has its own zero, its vacuum level, so a change of binding energy between faces includes that of their potentials, and spectra wouldn't show it as it stands. Members can differ in their site and coverage, and their own records have the known errors."], "members": [{"member": "Br", "note": "1s of O in Br2HHfO, bonded to H and Hf, and to Hf of the surface; its own record has a doubt; its sort is unchecked against measurements", "r²SCAN": 536.76, "HSE06": 536.76, "PBEsol": 536.77}, {"member": "Cl", "note": "1s of O in Cl2HHfO, bonded to H and Hf, and to Hf of the surface; its sort is unchecked against measurements", "r²SCAN": 536.9, "HSE06": 536.91, "PBEsol": 536.9}, {"member": "I", "note": "1s of O in HHfI2O, bonded to H and Hf, and to Hf of the surface; its sort is unchecked against measurements", "r²SCAN": 536.92, "HSE06": 536.92, "PBEsol": 536.9}, {"member": "NEtMe", "note": "1s of O in C6H17HfN2O, bonded to H and Hf, and to Hf of the surface; its sort is unchecked against measurements", "r²SCAN": 537.32, "HSE06": 537.33, "PBEsol": 537.29}, {"member": "NEt₂", "note": "1s of O in C8H21HfN2O, bonded to H and Hf, and to Hf of the surface; its sort is unchecked against measurements", "r²SCAN": 536.7, "HSE06": 536.71, "PBEsol": 536.69}, {"member": "NMe₂", "note": "1s of O in C4H13HfN2O, bonded to H and Hf; its sort is unchecked against measurements", "r²SCAN": 536.71, "HSE06": 536.66, "PBEsol": 536.73}, {"member": "OMe", "note": "1s of O in C2H7HfO3, bonded to C and Hf, and to Hf of the surface; its sort is unchecked against measurements", "r²SCAN": 536.94, "HSE06": 536.94, "PBEsol": 537.02}, {"member": "OtBu", "note": "1s of O in C8H19HfO3, bonded to H and Hf, and to Hf of the surface; its sort is unchecked against measurements", "r²SCAN": 537.37, "HSE06": 537.39, "PBEsol": 537.34}], "agreement": {"margin": 0.1, "all methods": {"on_each_member's_sign": {"agree": 8, "disagree": 0}, "on_each_pair's_order": {"agree": 21, "disagree": 0, "too_close_to_tell": 7}}, "HSE06 against r²SCAN": {"on_each_member's_sign": {"agree": 8, "disagree": 0}, "on_each_pair's_order": {"agree": 21, "disagree": 0, "too_close_to_tell": 7}, "mean_difference": 0.0, "mean_absolute_difference_as_percent_of_the_mean_size": 0.0, "mean_absolute_difference_in_changes_between_members_as_percent_of_their_mean_size": 7.0}, "PBEsol against r²SCAN": {"on_each_member's_sign": {"agree": 8, "disagree": 0}, "on_each_pair's_order": {"agree": 21, "disagree": 0, "too_close_to_tell": 7}, "mean_difference": 0.0025, "mean_absolute_difference_as_percent_of_the_mean_size": 0.0, "mean_absolute_difference_in_changes_between_members_as_percent_of_their_mean_size": 13.5}}}, {"quantity": "shift from the substrate's own line, of a surface atom that the species has changed, in eV", "methods_and_checks": ["Plane-wave PAW DFT in VASP 6.6.1, as the difference of total energies with and without a core hole, corrected on a surface for the hole's periodic images. Each functional takes the same structure, which r²SCAN+rVV10 in our DFT code relaxed, mostly from a learned potential's proposal. Each element's binding energies are tied to one measured line, so the functionals' agreement on their size shows little, and it's their changes between members that test them. The runs have a frozen core, and on our test molecules r²SCAN's 2p shifts of Al, Si, P and S were on average 6 to 7% larger than all-electron PySCF's, by up to 0.6 eV, and some metals' were off by as large a share or more. A small shift whose initial- and final-state parts nearly cancel can be off by a larger one. A member with unlike atoms of an element gives the sort that its note names. Unless the quantity names an element, that atom can be of another element from one member to the next, as the one that binds comes first. Outside metals each face has its own zero, its vacuum level, so a change of binding energy between faces includes that of their potentials, and spectra wouldn't show it as it stands. Members can differ in their site and coverage, and their own records have the known errors."], "members": [{"member": "Br", "note": "1s of surface O bonded to H and Hf, and to Hf of the species; its own record has a doubt; its sort is unchecked against measurements", "r²SCAN": 1.92, "HSE06": 1.94, "PBEsol": 1.75}, {"member": "Cl", "note": "1s of surface O bonded to H and Hf, and to Hf of the species; its sort is unchecked against measurements", "r²SCAN": 2.01, "HSE06": 2.03, "PBEsol": 1.85}, {"member": "I", "note": "1s of surface O bonded to H and Hf, and to Hf of the species; its sort is unchecked against measurements", "r²SCAN": 1.55, "HSE06": 1.56, "PBEsol": 1.41}, {"member": "NEtMe", "note": "4f7/2 of surface Hf bonded to 6 O, and to O of the species; its sort is unchecked against measurements", "r²SCAN": 0.15, "HSE06": 0.17, "PBEsol": 0.13}, {"member": "NEt₂", "note": "4f7/2 of surface Hf bonded to 6 O, and to O of the species; its sort is unchecked against measurements", "r²SCAN": -0.02, "HSE06": 0.01, "PBEsol": -0.04}, {"member": "NMe₂", "note": "4f7/2 of surface Hf bonded to 6 O, and to N of the species; its sort is unchecked against measurements", "r²SCAN": 0.01, "HSE06": 0.03, "PBEsol": 0.0}, {"member": "OMe", "note": "4f7/2 of surface Hf bonded to 6 O, and to O of the species; its sort is unchecked against measurements", "r²SCAN": 0.17, "HSE06": 0.18, "PBEsol": 0.16}, {"member": "OtBu", "note": "4f7/2 of surface Hf bonded to 6 O, and to O of the species; its sort is unchecked against measurements", "r²SCAN": 0.17, "HSE06": 0.19, "PBEsol": 0.14}], "agreement": {"margin": 0.1, "all methods": {"on_each_member's_sign": {"agree": 6, "disagree": 0, "too_close_to_tell": 2}, "on_each_pair's_order": {"agree": 23, "disagree": 0, "too_close_to_tell": 5}}, "HSE06 against r²SCAN": {"on_each_member's_sign": {"agree": 6, "disagree": 0, "too_close_to_tell": 2}, "on_each_pair's_order": {"agree": 23, "disagree": 0, "too_close_to_tell": 5}, "mean_difference": 0.0188, "mean_absolute_difference_as_percent_of_the_mean_size": 2.5, "mean_absolute_difference_in_changes_between_members_as_percent_of_their_mean_size": 0.7}, "PBEsol against r²SCAN": {"on_each_member's_sign": {"agree": 6, "disagree": 0, "too_close_to_tell": 2}, "on_each_pair's_order": {"agree": 23, "disagree": 0, "too_close_to_tell": 5}, "mean_difference": -0.07, "mean_absolute_difference_as_percent_of_the_mean_size": 9.3, "mean_absolute_difference_in_changes_between_members_as_percent_of_their_mean_size": 8.0}}}, {"quantity": "N 1s binding energy from the clean face's vacuum level, in eV", "methods_and_checks": ["Plane-wave PAW DFT in VASP 6.6.1, as the difference of total energies with and without a core hole, corrected on a surface for the hole's periodic images. Each functional takes the same structure, which r²SCAN+rVV10 in our DFT code relaxed, mostly from a learned potential's proposal. Each element's binding energies are tied to one measured line, so the functionals' agreement on their size shows little, and it's their changes between members that test them. The runs have a frozen core, and on our test molecules r²SCAN's 2p shifts of Al, Si, P and S were on average 6 to 7% larger than all-electron PySCF's, by up to 0.6 eV, and some metals' were off by as large a share or more. A small shift whose initial- and final-state parts nearly cancel can be off by a larger one. A member with unlike atoms of an element gives the sort that its note names. Unless the quantity names an element, that atom can be of another element from one member to the next, as the one that binds comes first. Outside metals each face has its own zero, its vacuum level, so a change of binding energy between faces includes that of their potentials, and spectra wouldn't show it as it stands. Members can differ in their site and coverage, and their own records have the known errors."], "members": [{"member": "NEtMe", "note": "1s of N in C6H17HfN2O, bonded to 2 C and Hf, and to Hf of the surface; its sort is unchecked against measurements", "r²SCAN": 403.03, "HSE06": 403.14, "PBEsol": 403.17}, {"member": "NEt₂", "note": "1s of N in C8H21HfN2O, bonded to 2 C and Hf, and to Hf of the surface; its sort is unchecked against measurements", "r²SCAN": 403.01, "HSE06": 403.13, "PBEsol": 403.16}, {"member": "NMe₂", "note": "1s of N in C4H13HfN2O, bonded to 2 C and Hf, and to Hf of the surface; its sort is unchecked against measurements", "r²SCAN": 403.16, "HSE06": 403.25, "PBEsol": 403.31}], "agreement": {"margin": 0.1, "all methods": {"on_each_member's_sign": {"agree": 3, "disagree": 0}, "on_each_pair's_order": {"agree": 2, "disagree": 0, "too_close_to_tell": 1}}, "HSE06 against r²SCAN": {"on_each_member's_sign": {"agree": 3, "disagree": 0}, "on_each_pair's_order": {"agree": 2, "disagree": 0, "too_close_to_tell": 1}, "mean_difference": 0.107, "mean_absolute_difference_as_percent_of_the_mean_size": 0.0, "mean_absolute_difference_in_changes_between_members_as_percent_of_their_mean_size": 20.0}, "PBEsol against r²SCAN": {"on_each_member's_sign": {"agree": 3, "disagree": 0}, "on_each_pair's_order": {"agree": 2, "disagree": 0, "too_close_to_tell": 1}, "mean_difference": 0.147, "mean_absolute_difference_as_percent_of_the_mean_size": 0.0, "mean_absolute_difference_in_changes_between_members_as_percent_of_their_mean_size": 6.7}}}, {"quantity": "C 1s binding energy from the clean face's vacuum level, in eV", "methods_and_checks": ["Plane-wave PAW DFT in VASP 6.6.1, as the difference of total energies with and without a core hole, corrected on a surface for the hole's periodic images. Each functional takes the same structure, which r²SCAN+rVV10 in our DFT code relaxed, mostly from a learned potential's proposal. Each element's binding energies are tied to one measured line, so the functionals' agreement on their size shows little, and it's their changes between members that test them. The runs have a frozen core, and on our test molecules r²SCAN's 2p shifts of Al, Si, P and S were on average 6 to 7% larger than all-electron PySCF's, by up to 0.6 eV, and some metals' were off by as large a share or more. A small shift whose initial- and final-state parts nearly cancel can be off by a larger one. A member with unlike atoms of an element gives the sort that its note names. Unless the quantity names an element, that atom can be of another element from one member to the next, as the one that binds comes first. Outside metals each face has its own zero, its vacuum level, so a change of binding energy between faces includes that of their potentials, and spectra wouldn't show it as it stands. Members can differ in their site and coverage, and their own records have the known errors."], "members": [{"member": "NEtMe", "note": "1s of C in C6H17HfN2O, bonded to 3 H and N; its sort is unchecked against measurements", "r²SCAN": 290.75, "HSE06": 290.79, "PBEsol": 290.71}, {"member": "NEt₂", "note": "1s of C in C8H21HfN2O, bonded to 2 H, N and C; its sort is unchecked against measurements", "r²SCAN": 290.72, "HSE06": 290.76, "PBEsol": 290.72}, {"member": "NMe₂", "note": "1s of C in C4H13HfN2O, bonded to 3 H and N; its sort is unchecked against measurements", "r²SCAN": 290.28, "HSE06": 290.33, "PBEsol": 290.22}, {"member": "OMe", "note": "1s of C in C2H7HfO3, bonded to 3 H and O; its sort is unchecked against measurements", "r²SCAN": 291.26, "HSE06": 291.3, "PBEsol": 291.16}, {"member": "OtBu", "note": "1s of C in C8H19HfO3, bonded to O and 3 C; its sort is unchecked against measurements", "r²SCAN": 291.94, "HSE06": 292.04, "PBEsol": 292.0}], "agreement": {"margin": 0.1, "all methods": {"on_each_member's_sign": {"agree": 5, "disagree": 0}, "on_each_pair's_order": {"agree": 9, "disagree": 0, "too_close_to_tell": 1}}, "HSE06 against r²SCAN": {"on_each_member's_sign": {"agree": 5, "disagree": 0}, "on_each_pair's_order": {"agree": 9, "disagree": 0, "too_close_to_tell": 1}, "mean_difference": 0.054, "mean_absolute_difference_as_percent_of_the_mean_size": 0.0, "mean_absolute_difference_in_changes_between_members_as_percent_of_their_mean_size": 3.4}, "PBEsol against r²SCAN": {"on_each_member's_sign": {"agree": 5, "disagree": 0}, "on_each_pair's_order": {"agree": 9, "disagree": 0, "too_close_to_tell": 1}, "mean_difference": -0.028, "mean_absolute_difference_as_percent_of_the_mean_size": 0.0, "mean_absolute_difference_in_changes_between_members_as_percent_of_their_mean_size": 9.8}}}]}